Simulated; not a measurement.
{"formula": "CaMnBr4", "space_group": "C2/m", "property": "altermagnetism and spin splitting", "method": {"name": "r²SCAN+U+rVV10 (U = 1.7 eV on Mn)", "program": "dft", "known_error": "Its classing of a given order agreed with a second analysis for all 137 antiferromagnets in our tests, so it is as sure as the calculated order and structure."}, "notes": ["These values belong to the calculated collinear order, which may well not be the real one, and another order would have others.", "The remaining notes are on the crystal's structure and ground state.", "In our tests on five chlorides and bromides, the gap in r²SCAN with a U was up to 1.5 eV too narrow.", "r²SCAN+U+rVV10 can choose the wrong magnetic order, or give one to a crystal that really has none."], "values": {"is_altermagnet": false, "largest_spin_moment_within_a_sphere_μB": 4.57}, "structure": {"cell": {"a": 14.383, "b": 4.029, "c": 7.002, "beta": 119.35}, "sites": [["Ca", "2a", 0, 0, 0], ["Mn", "2d", 0, 0.5, 0.5], ["Br", "4i", 0.1219, 0, 0.4722], ["Br", "4i", 0.3758, 0, 0.0606]], "relaxed_in": "r²SCAN+U+rVV10 (U = 1.7 eV on Mn)", "starting_structure": "a calculated one from the Alexandria database"}, "ground_state": {"method": "r²SCAN+U+rVV10", "program": "dft", "energy_above_hull_meV_per_atom": 15, "magnetic_order": "antiferromagnetic"}, "notes_on_the_results": {"notes": ["In the calculated order, spins are parallel out to 4.03 Å, and opposed in all of the Mn–Mn pairs at 7.00 Å and in none at 7.45 Å. The real crystal's pattern can be another.", "It isn't an altermagnet, since a translation takes one spin's atoms to the other's, which makes the two spins' bands the same at every k-point. None of the orders that were searched is one."]}}